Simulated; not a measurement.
{"material": "Pb(001) on TiO₂(110) (rutile structure)", "family": "metal films on oxides and halides", "design": {"metal": "Pb(001)", "substrate": "TiO2(110)"}, "interface": "Pb(001) on TiO₂(110) (rutile structure)", "metal_structure": "fcc", "model": "A clean film on a clean face, at 0 K. It is strained to a common cell with at least six of its atoms to a layer, and never to a smaller one or a multiple of that, even where the two lattices match, so it usually meets the face at many different sites. The work of adhesion is the work to part them, or twice the metal's surface energy if that is less. The contact angle follows from it by the Young–Dupré equation.", "method": "r²SCAN+rVV10 with PAW, in the DFT code. The film was then moved to slabs of six and of seven layers, relaxed beforehand in the face's smallest cell. The work to part is the mean on those two, and the DFT structure and the distances are on seven layers. The ceramic's surface energy is the mean for slabs of six and of seven layers, which give 0.87 and 0.96 J/m², by r²SCAN+rVV10, with its own PAW datasets and a smooth cutoff centred on 540 eV. Those two had every atom free, 0.05 eV of smearing and a dipole correction. Each material's crystal, the ceramic's surface energy, the metal's and an insulator's band edges were calculated once beforehand, and aren't among this design's timed runs. The crystals and edges are from the DFT code, and a surface energy whose method isn't given above is from the DFT code.", "check_against_measurements": {"summary": "The work of adhesion was compared with published wetting, mostly read at second hand (Harding 1970, Ogino 1973, Li 1992, Gladkikh 2015, and others). Nearly all is of liquid drops, whose works were divided by 0.78, the median ratio of the liquids' measured tensions to the calculated surface energies. On 46 pairs, changes were 0.73 J/m² off, against 0.84 for predicting none, but changes of substrate alone were no better than predicting none, and Fe, Co and Ni on silica came out about 1 J/m² too low. So the least change is supported only for a change of metal. A single contact angle, fitted to all pairs, does better, at 0.60. Pairs that reacted in the laboratory were left out, though some are allowed here, such as Ti on MgO. The angle was not scored, and the height and the barrier are unchecked. Three pairs that were found later, on Y₂O₃ and BaTiO₃, were missed by 0.4 to 0.6 J/m², and leave those figures nearly as they are. Only 16 of the listed crystals were compared, so the rest are unchecked, as are films of Sb, Bi and compounds.", "properties": {"work of adhesion": {"bar": "missed, with an error in a change of 0.73 J/m² where at most 0.45 was allowed, and 73% of signs right where 80% were needed", "least_change_taken_as_resolved": "0.8 J/m²"}}, "failed": {"a work of adhesion's change between two substrates": "an error in a change of 0.68 J/m², against a bar of 0.45 and 0.60 for predicting no change"}}, "warnings": ["There is no Hubbard U, and no spin unless the metal is a magnet, so electrons that pass to the oxide's cations are poorly described."], "caution": "Some of these results are doubtful; see the notes after them.", "work_of_adhesion_J_per_m2": 0.53, "work_to_part_J_per_m2": 0.53, "work_to_part_before_sides_relax_J_per_m2": null, "work_to_part_by_PET_MAD_J_per_m2": null, "given_back_as_sides_relax_J_per_m2": null, "contact_angle_degrees": 83, "metal_surface_energy_J_per_m2": 0.47, "ceramic_surface_energy_mean_of_both_faces_J_per_m2": 0.91, "first_layer_above_highest_ceramic_atom_angstrom": 2.29, "first_layer_to_nearest_ceramic_atom": {"Pb–O": {"least_angstrom": 2.46, "mean_angstrom": 3.0, "film_atoms": 8, "film_atoms_near_the_least": 4, "near_means_within_angstrom": 0.35}, "Pb–Ti": {"least_angstrom": 3.62, "mean_angstrom": 3.79, "film_atoms": 8, "film_atoms_near_the_least": 7, "near_means_within_angstrom": 0.35}}, "in_the_top_angstrom_of_a_cell_of_the_bare_face": "1 O", "area_angstrom2": 95.7, "film_principal_strains": [0.0344, -0.0579], "angle_as_laid_between_film_shortest_in_plane_bond_and_face_shortest_repeat_degrees": 28.8, "k_mesh": [4, 2, 1], "electron_barrier_with_HSE06_edges_eV": null, "ceramic_HSE06_gap_on_its_mesh_eV": 3.39, "barrier_range_over_the_middle_atoms_eV": null, "barrier_definition": "The bulk's HSE06 conduction edge, lined up on the electrostatic potential at the slab's middle atoms, less the slab's r²SCAN+rVV10 Fermi level. The range is the span of those atoms' line-ups. That span is between single sites of a thin, relaxed slab, and isn't the mean's error. In 173 test designs the innermost atoms alone moved the mean by at most about 0.25 eV.", "bulk_HSE06_and_r2SCAN_edges_seconds_on_16_CPUs": 7, "structure_relaxed_by_PET_MAD": {"cell_angstrom": [[-6.482, 2.952, 0.0], [-6.482, -11.807, 0.0], [0.0, 0.0, 30.11]], "elements": ["O", "O", "O", "O", "O", "Ti", "Ti", "Ti", "Ti", "Ti", "Ti", "Ti", "Ti", "Ti", "Ti", "O", "O", "O", "O", "O", "O", "O", "O", "O", "O", "O", "O", "O", "O", "O", "O", "O", "O", "O", "O", "Ti", "Ti", "Ti", "Ti", "Ti", "Ti", "Ti", "Ti", "Ti", "Ti", "O", "O", "O", "O", "O", "O", "O", "O", "O", "O", "O", "O", "O", "O", "O", "O", "O", "O", "O", "O", "Ti", "Ti", "Ti", "Ti", "Ti", "Ti", "Ti", "Ti", "Ti", "Ti", "O", "O", "O", "O", "O", "O", "O", "O", "O", "O", "O", "O", "O", "O", "O", "Pb", "Pb", "Pb", "Pb", "Pb", "Pb", "Pb", "Pb", "Pb", "Pb", "Pb", "Pb", "Pb", "Pb", "Pb", "Pb", "Pb", "Pb", "Pb", "Pb", "Pb", "Pb", "Pb", "Pb", "Pb", "Pb", "Pb", "Pb", "Pb", "Pb", "Pb", "Pb"], "positions_angstrom": [[-9.721, -8.846, 5.5], [-9.721, -5.894, 5.5], [-3.239, -5.894, 5.5], [-3.239, 0.01, 5.5], [-3.239, -2.942, 5.5], [-6.48, -8.854, 6.844], [-6.48, -5.902, 6.844], [-6.48, -2.95, 6.844], [-12.962, -8.854, 6.844], [-6.48, 0.002, 6.844], [-9.721, -7.364, 6.58], [-9.721, -4.412, 6.58], [-3.239, -4.412, 6.58], [-9.721, -10.316, 6.58], [-3.239, -1.46, 6.58], [-11.76, -7.372, 6.556], [-5.279, -7.372, 6.556], [-5.279, -4.42, 6.556], [-5.279, 1.484, 6.556], [-5.279, -1.468, 6.556], [-7.681, -7.371, 6.554], [-7.681, -4.42, 6.554], [-7.681, -1.468, 6.554], [-7.681, -10.323, 6.554], [-1.199, -1.468, 6.554], [-9.721, -8.854, 8.021], [-9.721, -5.902, 8.021], [-9.721, -2.95, 8.021], [-3.239, 0.001, 8.021], [-3.239, -2.95, 8.021], [-6.482, -8.854, 8.69], [-6.482, -5.902, 8.69], [-6.482, -2.95, 8.69], [-6.482, -11.806, 8.69], [-6.482, 0.002, 8.69], [-9.723, -8.856, 9.963], [-9.723, -5.904, 9.963], [-3.241, -5.904, 9.963], [-3.241, -0.0, 9.963], [-3.241, -2.952, 9.963], [-6.482, -7.38, 9.963], [-6.482, -4.428, 9.963], [-6.482, -1.476, 9.963], [-6.482, -10.331, 9.963], [-6.482, 1.476, 9.963], [-8.454, -7.38, 9.963], [-8.454, -4.428, 9.963], [-8.454, -1.476, 9.963], [-8.454, -10.331, 9.963], [-1.972, -1.476, 9.963], [-10.991, -7.38, 9.963], [-4.509, -7.38, 9.963], [-4.509, -4.428, 9.963], [-4.509, 1.476, 9.963], [-4.509, -1.476, 9.963], [-6.478, -8.855, 11.278], [-6.479, -5.9, 11.283], [-6.481, -2.95, 11.277], [-6.485, -11.806, 11.279], [-6.482, -0.002, 11.282], [-9.723, -8.858, 12.0], [-9.722, -5.896, 12.004], [-9.73, -2.959, 12.01], [-3.242, -0.016, 11.996], [-3.237, -2.956, 12.023], [-6.473, -8.851, 13.101], [-6.483, -5.892, 13.11], [-6.482, -2.941, 13.095], [-6.488, -11.794, 13.104], [-6.479, 0.008, 13.109], [-9.709, -7.339, 13.356], [-9.733, -4.378, 13.283], [-3.241, -4.36, 13.395], [-9.734, -10.24, 13.355], [-3.23, -1.397, 13.292], [-11.745, -7.376, 13.429], [-5.263, -7.375, 13.428], [-5.266, -4.416, 13.444], [-5.265, 1.482, 13.419], [-5.26, -1.473, 13.432], [-7.696, -7.374, 13.423], [-7.702, -4.419, 13.429], [-7.698, -1.476, 13.442], [-7.701, -10.323, 13.426], [-1.218, -1.471, 13.432], [-9.722, -8.842, 14.544], [-9.726, -5.904, 14.554], [-3.242, -5.904, 14.556], [-3.237, 0.018, 14.548], [-3.237, -2.936, 14.576], [-12.14, -9.496, 16.938], [-10.501, -6.482, 16.759], [-8.954, -3.478, 16.743], [-13.679, -12.466, 16.93], [-15.453, -8.179, 16.747], [-13.824, -5.155, 16.94], [-12.293, -2.193, 16.935], [-17.005, -11.187, 16.752], [-14.564, -10.299, 19.296], [-12.982, -7.326, 19.363], [-11.401, -4.355, 19.303], [-9.732, -1.426, 19.306], [-11.332, -11.758, 19.316], [-9.739, -8.805, 19.319], [-8.148, -5.848, 19.326], [-6.495, -2.898, 19.362], [-12.166, -9.519, 22.133], [-10.545, -6.567, 22.133], [-8.925, -3.615, 22.133], [-13.786, -12.47, 22.133], [-15.407, -8.043, 22.133], [-13.786, -5.091, 22.133], [-12.166, -2.139, 22.133], [-17.027, -10.994, 22.133], [-14.597, -10.256, 24.61], [-12.976, -7.305, 24.61], [-11.356, -4.353, 24.61], [-9.735, -1.401, 24.61], [-11.356, -11.732, 24.61], [-9.735, -8.781, 24.61], [-8.115, -5.829, 24.61], [-6.494, -2.877, 24.61]]}, "structure_relaxed_by_DFT": {"cell_angstrom": [[-6.482, 2.952, 0.0], [-6.482, -11.807, 0.0], [0.0, 0.0, 43.06]], "elements": ["O", "O", "O", "O", "O", "Ti", "Ti", "Ti", "Ti", "Ti", "Ti", "Ti", "Ti", "Ti", "Ti", "O", "O", "O", "O", "O", "O", "O", "O", "O", "O", "O", "O", "O", "O", "O", "O", "O", "O", "O", "O", "Ti", "Ti", "Ti", "Ti", "Ti", "Ti", "Ti", "Ti", "Ti", "Ti", "O", "O", "O", "O", "O", "O", "O", "O", "O", "O", "O", "O", "O", "O", "O", "O", "O", "O", "O", "O", "Ti", "Ti", "Ti", "Ti", "Ti", "Ti", "Ti", "Ti", "Ti", "Ti", "O", "O", "O", "O", "O", "O", "O", "O", "O", "O", "O", "O", "O", "O", "O", "O", "O", "O", "O", "O", "Ti", "Ti", "Ti", "Ti", "Ti", "Ti", "Ti", "Ti", "Ti", "Ti", "O", "O", "O", "O", "O", "O", "O", "O", "O", "O", "O", "O", "O", "O", "O", "O", "O", "O", "O", "O", "Ti", "Ti", "Ti", "Ti", "Ti", "Ti", "Ti", "Ti", "Ti", "Ti", "O", "O", "O", "O", "O", "O", "O", "O", "O", "O", "O", "O", "O", "O", "O", "O", "O", "O", "O", "O", "Ti", "Ti", "Ti", "Ti", "Ti", "Ti", "Ti", "Ti", "Ti", "Ti", "O", "O", "O", "O", "O", "O", "O", "O", "O", "O", "O", "O", "O", "O", "O", "O", "O", "O", "O", "O", "Ti", "Ti", "Ti", "Ti", "Ti", "Ti", "Ti", "Ti", "Ti", "Ti", "O", "O", "O", "O", "O", "O", "O", "O", "O", "O", "O", "O", "O", "O", "O", "Pb", "Pb", "Pb", "Pb", "Pb", "Pb", "Pb", "Pb", "Pb", "Pb", "Pb", "Pb", "Pb", "Pb", "Pb", "Pb", "Pb", "Pb", "Pb", "Pb", "Pb", "Pb", "Pb", "Pb", "Pb", "Pb", "Pb", "Pb", "Pb", "Pb", "Pb", "Pb"], "positions_angstrom": [[-9.757, -8.86, 5.555], [-9.757, -5.908, 5.556], [-9.757, -2.956, 5.558], [-3.275, -0.006, 5.556], [-9.757, -0.005, 5.558], [-6.516, -8.86, 7.048], [-6.516, -5.908, 7.048], [-6.516, -2.956, 7.049], [-0.034, -0.005, 7.048], [-6.516, -0.005, 7.048], [-9.757, -7.384, 6.618], [-9.757, -4.432, 6.621], [-9.757, -1.481, 6.623], [-3.275, 1.471, 6.618], [-9.757, 1.471, 6.621], [-11.778, -7.384, 6.709], [-11.778, -4.432, 6.71], [-11.778, -1.48, 6.71], [-5.296, 1.471, 6.709], [-11.778, 1.471, 6.71], [-7.736, -7.384, 6.709], [-7.736, -4.432, 6.71], [-7.736, -1.48, 6.71], [-1.254, 1.471, 6.709], [-7.736, 1.471, 6.71], [-9.757, -8.86, 8.104], [-9.757, -5.908, 8.105], [-9.757, -2.956, 8.107], [-3.275, -0.004, 8.105], [-9.757, -0.004, 8.107], [-6.516, -8.857, 21.865], [-6.516, -5.908, 21.864], [-6.515, -2.955, 21.861], [-0.032, -0.004, 21.865], [-6.514, -0.001, 21.864], [-9.756, -8.858, 23.115], [-9.749, -5.912, 23.168], [-9.755, -2.953, 23.233], [-3.279, 0.001, 23.162], [-9.757, -0.005, 23.226], [-6.504, -7.383, 23.034], [-6.516, -4.431, 23.025], [-6.514, -1.478, 23.025], [-0.034, 1.473, 23.032], [-6.523, 1.474, 23.034], [-8.468, -7.38, 23.16], [-8.467, -4.427, 23.157], [-8.469, -1.478, 23.156], [-1.987, 1.473, 23.156], [-8.468, 1.472, 23.156], [-11.042, -7.38, 23.156], [-11.044, -4.427, 23.158], [-11.043, -1.478, 23.157], [-4.562, 1.473, 23.159], [-11.044, 1.472, 23.156], [-6.514, -8.86, 24.426], [-6.514, -5.904, 24.427], [-6.515, -2.954, 24.42], [-0.034, -0.0, 24.426], [-6.515, -0.006, 24.426], [-9.756, -8.856, 25.135], [-9.758, -5.895, 25.128], [-9.758, -2.948, 25.137], [-3.271, -0.01, 25.127], [-9.753, -0.005, 25.136], [-6.51, -8.864, 26.215], [-6.52, -5.902, 26.214], [-6.515, -2.955, 26.204], [-0.037, 0.001, 26.215], [-6.509, -0.01, 26.214], [-9.74, -7.432, 26.489], [-9.773, -4.476, 26.478], [-9.756, -1.485, 26.554], [-3.29, 1.498, 26.483], [-9.736, 1.5, 26.476], [-11.77, -7.382, 26.562], [-11.774, -4.431, 26.557], [-11.771, -1.474, 26.56], [-5.29, 1.469, 26.549], [-11.769, 1.469, 26.555], [-7.738, -7.382, 26.55], [-7.742, -4.428, 26.556], [-7.74, -1.485, 26.56], [-1.258, 1.471, 26.56], [-7.737, 1.472, 26.556], [-9.755, -8.863, 27.667], [-9.751, -5.91, 27.669], [-9.764, -2.968, 27.681], [-3.275, -0.003, 27.667], [-9.748, 0.009, 27.68], [-3.275, -8.862, 18.628], [-3.275, -5.907, 18.624], [-3.274, -2.953, 18.623], [3.207, -0.004, 18.628], [-3.274, -0.001, 18.625], [-6.518, -8.86, 19.817], [-6.518, -5.908, 19.814], [-6.514, -2.958, 19.811], [-0.031, -0.007, 19.817], [-6.514, -0.006, 19.814], [-3.277, -7.39, 19.903], [-3.274, -4.454, 19.916], [-3.272, -1.516, 19.897], [3.206, 1.466, 19.851], [-3.272, 1.44, 19.857], [-5.258, -7.384, 19.894], [-5.257, -4.432, 19.894], [-5.256, -1.479, 19.892], [1.226, 1.472, 19.895], [-5.256, 1.473, 19.893], [-7.775, -7.384, 19.893], [-7.774, -4.432, 19.892], [-7.773, -1.479, 19.894], [-1.292, 1.473, 19.895], [-7.773, 1.473, 19.894], [-3.274, -8.856, 21.183], [-3.274, -5.907, 21.176], [-3.274, -2.955, 21.176], [3.208, -0.001, 21.187], [-3.275, -0.002, 21.182], [-0.034, -8.86, 15.362], [-0.034, -5.907, 15.362], [-0.034, -2.955, 15.362], [6.448, -0.004, 15.362], [-0.034, -0.003, 15.362], [-3.278, -8.858, 16.564], [-3.276, -5.908, 16.6], [-3.273, -2.956, 16.597], [3.207, -0.004, 16.551], [-3.272, -0.006, 16.564], [-0.035, -7.384, 16.63], [-0.032, -4.431, 16.63], [-0.03, -1.479, 16.633], [6.443, 1.472, 16.633], [-0.033, 1.472, 16.634], [-1.998, -7.384, 16.638], [-1.997, -4.431, 16.638], [-1.997, -1.478, 16.636], [4.484, 1.472, 16.637], [-1.997, 1.473, 16.636], [-4.552, -7.384, 16.638], [-4.552, -4.431, 16.638], [-4.552, -1.478, 16.637], [1.93, 1.472, 16.637], [-4.552, 1.473, 16.636], [-0.034, -8.859, 17.904], [-0.034, -5.907, 17.903], [-0.033, -2.955, 17.904], [6.448, -0.004, 17.905], [-0.034, -0.003, 17.905], [3.207, -8.859, 12.107], [3.207, -5.91, 12.107], [3.207, -2.958, 12.103], [9.689, -0.003, 12.104], [3.207, -0.005, 12.101], [-0.036, -8.86, 13.445], [-0.034, -5.909, 13.444], [-0.032, -2.957, 13.445], [6.447, -0.005, 13.446], [-0.033, -0.005, 13.446], [3.207, -7.388, 13.321], [3.208, -4.448, 13.305], [3.208, -1.49, 13.29], [9.687, 1.481, 13.306], [3.206, 1.475, 13.289], [1.224, -7.384, 13.376], [1.225, -4.432, 13.375], [1.226, -1.48, 13.373], [7.706, 1.471, 13.375], [1.225, 1.472, 13.373], [-1.293, -7.384, 13.375], [-1.292, -4.432, 13.376], [-1.292, -1.479, 13.375], [5.188, 1.471, 13.374], [-1.293, 1.472, 13.374], [3.207, -8.86, 14.661], [3.207, -5.906, 14.66], [3.207, -2.953, 14.658], [9.689, -0.006, 14.659], [3.207, -0.003, 14.657], [6.448, -8.86, 8.841], [6.448, -5.908, 8.841], [6.448, -2.956, 8.84], [12.929, -0.004, 8.841], [6.448, -0.004, 8.84], [3.206, -8.86, 9.938], [3.206, -5.908, 9.938], [3.206, -2.957, 9.935], [9.688, -0.004, 9.935], [3.206, -0.004, 9.933], [6.447, -7.384, 10.228], [6.448, -4.432, 10.228], [6.447, -1.48, 10.228], [12.929, 1.471, 10.228], [6.447, 1.471, 10.228], [4.494, -7.384, 10.098], [4.494, -4.432, 10.097], [4.493, -1.48, 10.096], [10.975, 1.472, 10.097], [4.493, 1.471, 10.096], [1.92, -7.384, 10.098], [1.92, -4.432, 10.097], [1.92, -1.48, 10.096], [8.402, 1.472, 10.097], [1.92, 1.472, 10.096], [6.448, -8.86, 11.401], [6.448, -5.908, 11.4], [6.448, -2.956, 11.4], [12.929, -0.005, 11.4], [6.448, -0.004, 11.4], [-12.215, -9.481, 30.036], [-10.601, -6.512, 29.918], [-8.873, -3.555, 29.896], [-13.65, -12.493, 30.029], [-15.368, -8.151, 29.904], [-13.758, -5.178, 30.043], [-12.328, -2.174, 30.036], [-17.102, -11.115, 29.889], [-14.605, -10.308, 32.369], [-12.987, -7.331, 32.492], [-11.361, -4.351, 32.382], [-9.742, -1.425, 32.289], [-11.335, -11.735, 32.377], [-9.741, -8.807, 32.373], [-8.146, -5.875, 32.392], [-6.498, -2.9, 32.472], [-12.165, -9.537, 35.082], [-10.544, -6.586, 35.082], [-8.924, -3.634, 35.082], [-13.786, -12.489, 35.082], [-15.406, -8.062, 35.082], [-13.786, -5.11, 35.082], [-12.165, -2.158, 35.082], [-17.026, -11.013, 35.082], [-14.596, -10.275, 37.559], [-12.975, -7.324, 37.559], [-11.355, -4.372, 37.559], [-9.734, -1.42, 37.559], [-11.355, -11.751, 37.559], [-9.734, -8.799, 37.559], [-8.114, -5.848, 37.559], [-6.493, -2.896, 37.559]]}, "notes_on_the_results": {"warnings": ["The energies of rutile's (110) slabs swing between odd and even numbers of layers. The work to part is 0.49 J/m² on six layers and 0.56 on seven, and thicker slabs weren't tried under this film."], "why_null": "work_to_part_before_sides_relax_J_per_m2, work_to_part_by_PET_MAD_J_per_m2 and given_back_as_sides_relax_J_per_m2 weren't calculated for the slabs that give the work to part. Values of electron_barrier_with_HSE06_edges_eV and barrier_range_over_the_middle_atoms_eV that aren't known to be sound are left out."}, "run_times": ["search of a film's placings with PET-MAD (122 atoms): 102 s on 16 vCPUs (Intel Xeon).", "r²SCAN+rVV10 relaxation of a slab, 5 runs (32 to 122 atoms): 32 to 777 s each on 16 vCPUs (AMD EPYC, Intel Xeon).", "r²SCAN+rVV10 relaxation of a joined cell, 2 runs (212 to 242 atoms): 241 to 632 s each on 32 vCPUs (AMD EPYC, Intel Xeon).", "r²SCAN+rVV10 relaxation of a bare slab, 4 runs (180 to 210 atoms): 78 to 995 s each on 32 vCPUs (AMD EPYC, Intel Xeon).", "r²SCAN+rVV10 relaxation of a bare film in the DFT code, 4 runs (32 atoms): 47 to 145 s each on 16 vCPUs (AMD EPYC, Intel Xeon)."]}